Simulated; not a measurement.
{"formula": "IrCu3Zn", "space_group": "P2_1/m", "property": "Mössbauer parameters", "of": {"nucleus": "193Ir"}, "method": {"name": "r²SCAN", "program": "dft", "known_error": "These runs use's own PAW data, which differ from the ground state's."}, "notes": ["Spin–orbit coupling is left out, which can move the gradients at and beside Ir. In our tests it moved some heavy elements' by next to nothing, and Bi's in Bi₂Se₃ by over half."], "structure": {"cell": {"a": 4.47, "b": 4.275, "c": 6.875, "beta": 107.47}, "sites": [["Ir", "2e", 0.2377, 0.25, 0.2914], ["Cu", "2e", 0.026, 0.25, 0.8944], ["Cu", "2e", 0.4246, 0.25, 0.6903], ["Cu", "2e", 0.8404, 0.25, 0.507], ["Zn", "2e", 0.6471, 0.25, 0.1031]], "relaxed_in": "r²SCAN", "starting_structure": "a calculated one from the Alexandria database"}, "values": {"sites": {"Ir": {"isomer_shift_mm_per_s": -0.26, "quadrupole_splitting_mm_per_s": 0.18, "Vzz_1e21_V_per_m2": 1.18, "asymmetry": 0.22, "Vzz_axis": "along its bonds to Cu and Zn"}}}, "ground_state": {"method": "r²SCAN", "program": "dft", "energy_above_hull_meV_per_atom": 105, "magnetic_order": "none"}, "notes_on_the_results": {"notes": ["The parameters are for atoms at rest. Velocities are for the γ ray of 73 keV. The splitting has the sign of eQVzz, for the ground level's tabulated quadrupole moment Q of +751 mb (Stone, IAEA, INDC(NDS)-0833, 2021).", "By Löwdin's projections in the DFT code, Ir's d orbitals hold 8.49 electrons, and dxy + dx²−y² − (dxz + dyz)/2 − dz² is −0.02, with z along the axis of Vzz. These counts move charge from anions to cations, so they compare only between sites with like neighbours, and to about 0.03 electron. A positive imbalance makes Vzz more positive, but uneven p orbitals, which aren't counted, often outweigh it.", "The isomer shift is against Ir metal, from the density at the nucleus by a straight line that is fitted to the measured shifts of 7 sites. So few sites make the known error itself unsure, and five of them are complex ions, which we calculated in salts of our own choice."]}, "run_times": {"this_property": ["r²SCAN single point with electric field gradients (10 atoms, 3,042 k-points): 44 s on 16 vCPUs (Intel Xeon).", "r²SCAN single point with electric field gradients on a coarser k-mesh as a check (10 atoms, 1,500 k-points): 2.4 min on 4 vCPUs (Intel Xeon).", "r²SCAN single point (10 atoms, 704 k-points): 15 s on 16 vCPUs (AMD EPYC).", "Together these used 25 vCPU-minutes."]}}